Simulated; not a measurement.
{"formula": "LiHgBr3", "space_group": "Cmc2_1", "property": "refractive index and optical absorption", "method": {"name": "r²SCAN+rVV10 by independent particles, moved to HSE06's gap, without excitons, local fields, phonons or spin–orbit coupling", "program": "dft", "known_error": "In our tests on 54 crystals with direct gaps over 1.2 eV, it missed the refractive index measured below the gap by 3% on average, while Abbe numbers were about a quarter too high, and absorption near the edge was often only half the measured."}, "notes": ["Local fields would lower the index and the absorption most for light polarised perpendicular to its layers. In our tests on four layered semiconductors, that index less the one within the layers was 0.2 to 0.6 too high, so a large birefringence may be half the real one, and a small one many times too small or of the wrong sign. If p, d or f levels of Hg form a band edge, spin–orbit coupling mixes them, which can brighten a weak or forbidden transition, though not one that parity forbids, and can shrink the spread between polarisations.", "The onsets share the error of HSE06's gap. In our tests on 150 semiconductors to which it gave 1 to 4 eV, HSE06 missed the measured gap by 0.3 eV on average, and was up to about 1 eV too narrow in ionic ones.", "The remaining notes are on the crystal's structure and ground state.", "The gap of a halide in r²SCAN+rVV10 is typically 25 to 35% too narrow, by our tests."], "caution": "Some of these results are doubtful; see the notes after them.", "values": {"refractive_index_at_long_wavelengths": 2.03, "electronic_permittivity": 4.14, "refractive_index_at_589_nm": 2.13, "refractive_index_at_589_nm_by_polarisation": {"along a": 2.06, "along b": 2.08, "along c": 2.25}, "birefringence_at_long_wavelengths": 0.157, "birefringence_at_589_nm": 0.186, "abbe_number": 12, "onset_of_direct_absorption_at_1_per_μm_eV": 2.98, "onset_above_band_gap_eV": 0.09, "onset_of_direct_absorption_at_10_per_μm_eV": 3.74, "direct_absorption_at_589_nm_per_μm": 0, "efficiency_of_an_ideal_solar_cell_0.5_μm_thick_by_direct_absorption_percent": 5.0}, "structure": {"cell": {"a": 4.119, "b": 19.679, "c": 6.73}, "sites": [["Li", "4a", 0, 0.165, 0], ["Hg", "4a", 0, 0.37, 0.0323], ["Br", "4a", 0, 0.0657, 0.7218], ["Br", "4a", 0, 0.264, 0.2728], ["Br", "4a", 0, 0.4009, 0.6674]], "relaxed_in": "r²SCAN+rVV10", "starting_structure": "a calculated one from the Alexandria database"}, "ground_state": {"method": "r²SCAN+rVV10", "program": "dft", "energy_above_hull_meV_per_atom": 27, "magnetic_order": "none"}, "notes_on_the_results": {"notes": ["Every transition is moved up by 0.69 eV, which makes the least direct gap 2.89 eV, as in HSE06. That is also its band gap.", "The transition across r²SCAN+rVV10's least direct gap, at Γ, is weak: its Kane energy 2|p|²/m is 0.71 eV, as a mean over polarisations (0.00 along a, 0.00 along b and 2.1 along c). The first transition at that point whose mean Kane energy is 1 eV or more lies 0.10 eV higher.", "Some polarisation reaches 1 per μm at 2.91 eV, and at 3.00 eV all of them do, a spread of 0.09 eV. By axis, it is first reached at 3.00 eV along a, 2.98 eV along b and 2.91 eV along c.", "Up to 10 eV, the mean ε₂, smoothed by 0.1 eV, has peaks of 4.7 at 4.5 eV, 2.9 at 5.5 eV and 5.8 at 9.6 eV.", "Sunlight (AM1.5G) offers 2.5 mA/cm² above the band gap of 2.89 eV, of which a film 500 nm thick on a mirror, with no reflection at its front, absorbs 2.1. With only the radiative loss of a perfect absorber with that gap, a film's efficiency would be 5.0%.", "Spin–orbit coupling, which is left out, narrows the least direct gap by 0.08 eV, and may move the onsets by as much."]}, "run_times": {"this_property": ["HSE06 single point with band energies (10 atoms, 36 k-points, bands at 4 k-points): 17 s on 16 vCPUs (Intel Xeon).", "r²SCAN+rVV10 single point with independent-particle optics (10 atoms, 60 k-points, 30-point k-mesh for the optics, 94 bands, k·p interpolation between the k-points): 61 s on 4 vCPUs (Intel Xeon).", "r²SCAN+rVV10 single point with independent-particle optics (10 atoms, 60 k-points, 1 k-point for the optics, 19 empty bands): 41 s on 4 vCPUs (Intel Xeon).", "Together these used 11 vCPU-minutes."]}}